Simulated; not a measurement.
{"formula": "CaZn9Al2", "space_group": "I4_1/amd", "property": "plasma frequency and Fermi velocity", "method": {"name": "r²SCAN", "program": "The DFT code and BoltzTraP2 26.3.1", "known_error": "In our tests on 28 metals, its plasma frequencies missed the measured ones by 13% in the median and were mostly too high, most of all in the magnets Fe and FeSn, at 1.7 and 2.6 times the measured."}, "notes": ["BoltzTraP2 interpolated the bands from 943 irreducible k-points. The sums over the Fermi surface are at 300 K, without spin–orbit coupling. The plasma frequency is Drude's, unscreened. All electrons are taken to have one mean free path λ, which isn't calculated. Correlations that make electrons heavier are left out."], "structure": {"origin_choice": 2, "cell": {"a": 10.519, "c": 6.95}, "sites": [["Ca", "4a", 0, 0.75, 0.125], ["Zn", "4b", 0, 0.25, 0.375], ["Zn", "32i", 0.1217, 0.0433, 0.1747], ["Al", "8d", 0, 0, 0.5]], "relaxed_in": "r²SCAN", "starting_structure": "a calculated one from the Alexandria database"}, "values": {"plasma_frequency_eV": 4.39, "rms_fermi_velocity_1e5_m_per_s": 6.73, "resistivity_times_mean_free_path_1e-16_ohm_m2": 18.3, "lowest_plasma_frequency_eV": 3.92, "highest_plasma_frequency_eV": 5.19, "resistivity_times_mean_free_path_along_best_axis_1e-16_ohm_m2": 13.6, "resistivity_times_mean_free_path_along_worst_axis_1e-16_ohm_m2": 22.2}, "ground_state": {"method": "r²SCAN", "program": "dft", "energy_above_hull_meV_per_atom": 39, "magnetic_order": "none"}, "notes_on_the_results": {"notes": ["The plasma frequency is 3.92 eV in the ab plane and 5.19 along c, with a root mean square of 4.39. On their own k-mesh, these sums have 0.26 states per eV and atom at the Fermi level.", "The resistivity times λ is 22.2 × 10⁻¹⁶ Ω m² in the ab plane and 13.6 along c, with a harmonic mean of 18.3."]}, "run_times": {"this_property": ["r²SCAN single point with band energies, 9 runs (24 atoms, 160 k-points): from 20 s (bands at 36 k-points) to 2.0 min (bands at 320 k-points) on 16 vCPUs, summing to 10 min.", "BoltzTraP2, band interpolation and Boltzmann transport, 5 runs (24 atoms, 9 bands): from 4 s (36 irreducible k-points) to 11 s (943 irreducible k-points) on 4 vCPUs (AMD EPYC), summing to 37 s.", "Together these used 2.8 vCPU-hours."]}}